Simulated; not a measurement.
{"formula": "Tl2GeBrCl3", "space_group": "I4mm", "property": "band gap", "method": {"name": "HSE06, without phonons or spin–orbit coupling, but for the values that name the coupling", "program": "dft", "known_error": "In our tests on 150 semiconductors to which it gave 1 to 4 eV, HSE06 missed the measured gap by 0.3 eV on average, and was up to about 1 eV too narrow in ionic ones."}, "notes": ["The change that spin–orbit coupling makes to the gap is from HSE06 made self-consistent with it.", "If this is a halide perovskite, its gap with the coupling is far too narrow: in our tests by 0.5 eV with germanium, and in static cubic cells by 1.1 to 2.1 with tin and 1.5 with lead.", "Coordinates of k are in the reciprocal axes of the conventional cell."], "values": {"band_gap_eV": 1.94, "gap_type": "direct", "valence_top_at": "zone-boundary point k = (0.5, 0.5, 0)", "conduction_bottom_at": "zone-boundary point k = (0.5, 0.5, 0)", "least_direct_gap_eV": 1.94, "band_gap_with_spin_orbit_eV": 1.87, "least_direct_gap_with_spin_orbit_eV": 1.87}, "structure": {"cell": {"a": 5.12, "c": 16.166}, "sites": [["Tl", "2a", 0, 0, 0], ["Tl", "2a", 0, 0, 0.2796], ["Ge", "2a", 0, 0, 0.6293], ["Br", "2a", 0, 0, 0.8079], ["Cl", "2a", 0, 0, 0.4719], ["Cl", "4b", 0, 0.5, 0.1338]], "relaxed_in": "r²SCAN+rVV10", "starting_structure": "a calculated one from the Open Quantum Materials Database"}, "ground_state": {"method": "r²SCAN+rVV10", "program": "dft", "energy_above_hull_meV_per_atom": 55, "band_gap_eV": 1.49, "band_gap_with_spin_orbit_eV": 1.42, "magnetic_order": "none"}, "run_times": {"this_property": ["HSE06 single point with band energies, 2 runs (7 atoms): 8 s (25 k-points, bands at 1 k-point) and 20 s (64 k-points, bands at 2 k-points) on 16 vCPUs (Intel Xeon).", "HSE06+SOC single point with band energies (7 atoms, 25 k-points, bands at 1 k-point): 72 s on 16 vCPUs (Intel Xeon).", "Together these used 27 vCPU-minutes."]}}